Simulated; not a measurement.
{"formula": "Ag3Zn4Ga2", "space_group": "P3m1", "property": "Bader charges", "method": {"name": "r²SCAN, with Bader's analysis of the density", "program": "our DFT code", "known_error": "In our tests on over 100 crystals, our DFT code's and VASP's mean charges of an element differed by 0.01 e in the median, and by about 0.3 e at most, in perchlorates, where our DFT code's match a calculation with all the electrons."}, "notes": ["Sites are numbered by element in the order of the structure's list, and are given only where an element's atoms differ by 0.05 e or more.", "A Bader charge is not an oxidation state: in a salt it's usually smaller, and in an alloy it also counts how the atoms share the space.", "Our own script averages the atoms' charges, and gives any maximum of the density on a bond between two like atoms of a non-metal or metalloid to those atoms.", "Electrons between the atoms, as in an electride, count as an atom's unless the density has a maximum there."], "structure": {"cell": {"a": 2.904, "c": 19.862}, "sites": [["Ag", "1a", 0, 0, 0], ["Ag", "1a", 0, 0, 0.3476], ["Ag", "1b", "1/3", "2/3", 0.6697], ["Zn", "1a", 0, 0, 0.5604], ["Zn", "1a", 0, 0, 0.7786], ["Zn", "1b", "1/3", "2/3", 0.2389], ["Zn", "1b", "1/3", "2/3", 0.4569], ["Ga", "1b", "1/3", "2/3", 0.1138], ["Ga", "1b", "1/3", "2/3", 0.8864]], "relaxed_in": "r²SCAN", "starting_structure": "a calculated one from the Alexandria database"}, "values": {"mean_charges_e": {"Ag": -0.18, "Zn": 0.12, "Ga": 0.03}, "charges_of_unlike_sites_e": {"Ag1": -0.14, "Ag2": -0.2, "Ag3": -0.19}, "mean_basin_volumes_Å3": {"Ag": 17.4, "Zn": 14.8, "Ga": 16.8}}, "ground_state": {"method": "r²SCAN", "program": "our DFT code", "energy_above_hull_meV_per_atom": 70, "magnetic_order": "none"}, "run_times": {"this_property": ["Our DFT code, r²SCAN single point with Bader charges (9 atoms, 867 k-points): 42 s on 4 vCPUs (AMD EPYC)."]}}